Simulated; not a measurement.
{"formula": "CaMg3Pd", "space_group": "Cmmm", "property": "orbital make-up of the electronic states", "method": {"name": "r²SCAN, with Löwdin's projections of the states", "program": "our DFT code", "known_error": "In our tests on 61 crystals, our DFT code and VASP agreed within 0.05 eV on a centre and 1 point on a share nine times in ten, but another choice of orbitals often changes a share by 10 to 60% of itself, and typically moves a centre by 0.1 eV, or by 0.3 for an early metal's d and 0.7 for a metal's p."}, "notes": ["Our DFT code projects the states on free atoms' orbitals, made orthogonal by Löwdin's method, and our own script averages over energy, so counts and shares are approximate.", "A shell's centre is the mean energy of the middle 80% of its filled states, over all its element's atoms, and its marks are the means around their 10% and 90% points. Its count includes its share of the bonds, so a formally empty shell has one too.", "Energies are from the Fermi level, and states are counted down to −12 eV. A shell may have gaps between its marks, so its centre is a mean and needn't be a level. Weight in a distant band can pull a mark far out, and the centre too.", "Densities of states are of both spins, and are converged to about 5%, except beside narrow peaks and in dips. Those at the Fermi level are averaged over about 0.1 eV, so beside a steep edge they take in its tail.", "The empty d shell of Ca is projected on for the shares, and not for the counts.", "The d shell of Ca is wide enough to take in part of the neighbours' states, so its weight at the Fermi level can be too high."], "caution": "Some of these results are doubtful; see the notes after them.", "structure": {"cell": {"a": 8.652, "b": 12.667, "c": 4.253}, "sites": [["Ca", "4i", 0, 0.2934, 0], ["Mg", "2a", 0, 0, 0], ["Mg", "2c", 0.5, 0, 0.5], ["Mg", "8q", 0.1968, 0.1225, 0.5], ["Pd", "4g", 0.3104, 0, 0]], "relaxed_in": "r²SCAN", "starting_structure": "a calculated one from the Alexandria database"}, "values": {"filled_shells": {"Pd 4d": {"electrons_per_atom": 9.7, "centre_eV": -3.22, "lower_mark_eV": -3.9, "upper_mark_eV": -2.4}}, "states_at_the_fermi_level_per_eV_per_atom": 0.51, "mean_states_per_eV_per_atom_in_ranges_from_the_fermi_level": {"−1.5 to 0 eV": 0.42, "−0.3 to 0 eV": 0.5, "0 to 0.3 eV": 0.48, "0 to 1.5 eV": 0.45}, "shares_at_the_fermi_level_percent": {"Ca 3d": 26, "Pd 4d": 4, "the rest": 70}, "states_at_the_fermi_level_per_eV_per_atom_of_its_element": {"Ca 3d": 0.67, "Pd 4d": 0.1}}, "ground_state": {"method": "r²SCAN", "program": "our DFT code", "energy_above_hull_meV_per_atom": 9, "magnetic_order": "none"}, "notes_on_the_results": {"notes": ["Within 1.5 eV of the Fermi level the density of states, per eV and atom and averaged over about 0.1 eV, is highest (0.51) at +0.05 eV. Within 1.5 eV of the Fermi level it is lowest (0.33) at −1.15 eV.", "The rest of the states lies in shells that aren't named, such as most elements' outer s, or in no orbital, as between the atoms. At the Fermi level it is so large that the named shells are a poor description. Most metals' empty p shells aren't projected on, so their neighbours' counts and shares take in part of that weight."]}, "run_times": {"this_property": ["Our DFT code, r²SCAN single point with density of states, 2 runs (10 atoms, 200 k-points, 1,296-point k-mesh for the density of states): 20 to 23 s each on 16 vCPUs (AMD EPYC).", "Of these, the runs added for the analysis of the shells (methods run: r²SCAN) used 6.1 vCPU-minutes.", "Of these, the runs added for the analysis of the Fermi level (methods run: r²SCAN) used 5.3 vCPU-minutes.", "A calculation may also rest on runs that weren't added for it."]}}